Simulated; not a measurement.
{"formula": "ZnMnCl4", "space_group": "P2/m", "property": "electric field gradients and quadrupole couplings", "method": {"name": "r²SCAN+U+rVV10 (U = 1.7 eV on Mn)", "program": "dft", "known_error": "In our tests on 74 crystals, none a known magnet or with a U, 83 quadrupole couplings lay typically 10% from the measured ones, but small ones can be far off, and in four salts with nearly degenerate d orbitals Fe's Mössbauer splittings were mostly 1.6 to 3 times too large."}, "notes": ["The gradients are for atoms at rest. Vzz is the tensor's principal value of largest size. A coupling is the size of eQVzz/h, for the isotope's tabulated quadrupole moment Q (Stone, IAEA, INDC(NDS)-0833, 2021). A site's number counts its element's sites in the structure's order.", "The gradients are those of the magnetic state, whose order, uneven filling of the orbitals or slight distortion can give a site a gradient or an asymmetry that the structure's symmetry forbids. Where it makes a site's atoms differ, the largest is given. An NQR line leaves out the hyperfine field of that order, which would split it.", "The remaining notes are on the crystal's structure and ground state.", "In our tests on five chlorides and bromides, the gap in r²SCAN with a U was up to 1.5 eV too narrow.", "r²SCAN+U+rVV10 can choose the wrong magnetic order, or give one to a crystal that really has none."], "caution": "Some of these results are doubtful; see the notes after them.", "structure": {"cell": {"a": 6.266, "b": 3.609, "c": 6.173, "beta": 109.65}, "sites": [["Zn", "1a", 0, 0, 0], ["Mn", "1e", 0.5, 0.5, 0], ["Cl", "2m", 0.2454, 0, 0.7619], ["Cl", "2n", 0.2369, 0.5, 0.2355]], "relaxed_in": "r²SCAN+U+rVV10 (U = 1.7 eV on Mn)", "starting_structure": "a calculated one from the Open Quantum Materials Database"}, "values": {"sites": {"Zn": {"Vzz_1e21_V_per_m2": 0.69, "asymmetry": 0.17, "isotope": "67Zn", "quadrupole_coupling_size_MHz": 2.04, "highest_NQR_line_MHz": 0.607}, "Mn": {"Vzz_1e21_V_per_m2": 0.93, "asymmetry": 0.46, "isotope": "55Mn", "quadrupole_coupling_size_MHz": 7.44, "highest_NQR_line_MHz": 2.15}, "Cl1": {"Vzz_1e21_V_per_m2": 2.98, "asymmetry": 0.62, "Vzz_axis": "at 21° to its shortest bond (to Zn)", "isotope": "35Cl", "quadrupole_coupling_size_MHz": 5.89, "highest_NQR_line_MHz": 3.13}, "Cl2": {"Vzz_1e21_V_per_m2": -3.46, "asymmetry": 0.83, "Vzz_axis": "along c", "isotope": "35Cl", "quadrupole_coupling_size_MHz": 6.84, "highest_NQR_line_MHz": 3.79}}}, "ground_state": {"method": "r²SCAN+U+rVV10", "program": "dft", "energy_above_hull_meV_per_atom": 13, "magnetic_order": "antiferromagnetic"}, "notes_on_the_results": {"notes": ["By Löwdin's projections, Cl1's p orbital along the axis of Vzz holds 1.86 electrons, and the two across it 1.88 each on average; Cl2's p orbital along the axis of Vzz holds 1.90 electrons, and the two across it 1.86 each on average. These counts move charge from anions to cations, so they compare only between sites with like neighbours, and to about 0.03 electron. In our tests an imbalance of under 0.2 electron followed the gradient poorly.", "Where the asymmetry is near 1, Vzz's sign and axis say little."]}, "run_times": {"this_property": ["r²SCAN+U+rVV10 single point with electric field gradients (12 atoms, 150 k-points, spin-polarised): 19 s on 16 vCPUs (Intel Xeon).", "r²SCAN+U+rVV10 single point (12 atoms, 150 k-points, spin-polarised): 26 s on 16 vCPUs (Intel Xeon).", "Together these used 12 vCPU-minutes."]}}